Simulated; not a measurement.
{"formula": "BaRhAgSb2", "space_group": "P4/nmm", "property": "electric field gradients and quadrupole couplings", "method": {"name": "r²SCAN+rVV10", "program": "dft", "known_error": "In our tests on 74 crystals, 83 quadrupole couplings of various elements lay typically 10% from the measured ones, and within 25% four times in five, though small ones can be far off."}, "notes": ["The gradients are for atoms at rest. Vzz is the tensor's principal value of largest size. A coupling is the size of eQVzz/h, for the isotope's tabulated quadrupole moment Q (Stone, IAEA, INDC(NDS)-0833, 2021). A site's number counts its element's sites in the structure's order.", "Spin–orbit coupling is left out, which can move the gradients at and beside Sb. In our tests it moved some heavy elements' by next to nothing, and Bi's in Bi₂Se₃ by over half."], "caution": "Some of these results are doubtful; see the notes after them.", "structure": {"origin_choice": 2, "cell": {"a": 4.751, "c": 10.886}, "sites": [["Ba", "2c", 0.25, 0.25, 0.2513], ["Rh", "2c", 0.25, 0.25, 0.6077], ["Ag", "2a", 0.75, 0.25, 0], ["Sb", "2b", 0.75, 0.25, 0.5], ["Sb", "2c", 0.25, 0.25, 0.8503]], "relaxed_in": "r²SCAN+rVV10", "starting_structure": "a calculated one from the Open Quantum Materials Database"}, "values": {"sites": {"Ba": {"Vzz_1e21_V_per_m2": 3.62, "asymmetry": 0.0, "isotope": "137Ba", "quadrupole_coupling_size_MHz": 20.7, "highest_NQR_line_MHz": 10.3}, "Rh": {"Vzz_1e21_V_per_m2": -5.42, "asymmetry": 0.0}, "Ag": {"Vzz_1e21_V_per_m2": -2.45, "asymmetry": 0.0}, "Sb1": {"Vzz_1e21_V_per_m2": -15.4, "asymmetry": 0.0, "Vzz_axis": "along c", "isotope": "121Sb", "quadrupole_coupling_size_MHz": 202, "highest_NQR_line_MHz": 60.7}, "Sb2": {"Vzz_1e21_V_per_m2": 4.85, "asymmetry": 0.0, "Vzz_axis": "along c (towards a neighbouring Rh)", "isotope": "121Sb", "quadrupole_coupling_size_MHz": 63.7, "highest_NQR_line_MHz": 19.1}}}, "ground_state": {"method": "r²SCAN+rVV10", "program": "dft", "energy_above_hull_meV_per_atom": 23, "magnetic_order": "none"}, "notes_on_the_results": {"notes": ["By Löwdin's projections, Sb1's p orbital along the axis of Vzz holds 1.22 electrons, and the two across it 1.03 each on average; Sb2's p orbital along the axis of Vzz holds 1.22 electrons, and the two across it 1.29 each on average. These counts move charge from anions to cations, so they compare only between sites with like neighbours, and to about 0.03 electron. In our tests an imbalance of under 0.2 electron followed the gradient poorly.", "At Ba, Rh and Ag, a coarser mesh of k-points may change the gradient by up to a quarter, or by 0.04 × 10²¹ V/m² where it is small."]}, "run_times": {"this_property": ["r²SCAN+rVV10 single point with electric field gradients, 2 runs (10 atoms): 12 s (768 k-points) and 20 s (1,620 k-points) on 16 vCPUs (AMD EPYC).", "r²SCAN+rVV10 single point (10 atoms, 384 k-points): 38 s on 4 vCPUs (AMD EPYC).", "Together these used 11 vCPU-minutes."]}}